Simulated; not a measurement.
{"formula": "Sr2(NO3)(OH)3", "space_group": "P-62m", "property": "point defect", "of": {"defect": "Cr on Sr's site"}, "method": {"name": "r²SCAN supercell at one k-point, searched from several starting structures in PBEsol, corrected for its size, and set against HSE06's band edges", "program": "VASP 6.6.1, with our DFT code for the band edges and the permittivity, and pydefect 0.10.1 for the correction", "known_error": "Twenty-nine levels of Ti to Cu, nearly all in tetrahedral semiconductors, were 0.2 eV from measured ones on average, but both in gaps of over 3.5 eV were 0.8 too high; formation energies were 0.5 eV off for Schottky and Frenkel pairs, nearly all in halides, and a like calculation of neutral oxygen vacancies was 0.8 eV off."}, "notes": ["Charges from +4 to 0 were calculated, in a supercell of 72 atoms whose images lie 9.7 Å apart. There, at one mean-value k-point, away from Γ, VASP relaxed 33 defect structures with PBEsol, and then, with r²SCAN, the best at each charge that the defect held. A relaxation stops, often at its first step in the second functional, once it is predicted to gain under 4 meV more in the first or 8 meV in the second, and that gain is counted. One that runs out of steps may have up to 50 meV left. The size correction (after Kumagai and Oba) uses a static permittivity of 7.8 to 8.8 by axis.", "Only the nearest neighbours are listed, so longer bonds may be left out.", "The remaining notes are on the crystal's structure and ground state.", "The gap in r²SCAN is typically 20 to 30% too narrow, by our tests."], "caution": "Some of these results are doubtful; see the notes after them.", "structure": {"cell": {"a": 6.596, "c": 3.555}, "sites": [["Sr", "2c", "1/3", "2/3", 0], ["N", "1a", 0, 0, 0], ["H", "3g", 0.3082, 0, 0.5], ["O", "3f", 0.8102, 0, 0], ["O", "3g", 0.4543, 0, 0.5]], "relaxed_in": "r²SCAN", "starting_structure": "a measured one from the Crystallography Open Database"}, "values": {"stable_charges": null, "transition_levels": null, "formation_energy_with_fermi_level_at_valence_band_top_eV": null, "formation_energy_with_fermi_level_in_mid_gap_eV": null}, "ground_state": {"method": "r²SCAN", "program": "our DFT code", "energy_above_hull_meV_per_atom": 0, "magnetic_order": "none"}, "notes_on_the_results": {"notes": ["The band edges are HSE06's, by our DFT code, 4.7 eV apart. Aligned by the mean electrostatic potential, HSE06's valence-band top lies 0.85 eV below r²SCAN's, and its conduction-band bottom 0.59 eV above r²SCAN's, whose gap is 3.30 eV with the supercell's settings. Unless it is said below, a deep level stays put while those edges move, so its depth changes by that edge's shift.", "The defect's levels aren't settled, since at a charge of +2 and 0 a run didn't finish or didn't settle.", "The study goes on without counting those runs of the defect, so none of the numbers below is settled. As the Fermi level rises through the gap, the defect's charge goes from +3 to +1, then 0. (+3/+1) lies 1.73 eV above the valence-band top and 3.02 eV below the conduction-band bottom. It takes more than one electron at once, but there the charge +2 lies 0.04 eV higher, so near that a negative U isn't shown. (+1/0) lies 2.88 eV above the valence-band top and 1.87 eV below the conduction-band bottom.", "At a charge of +3, with one unpaired electron and 79% of the atoms' spin on one Cr, it has 6 O at 1.61 to 2.08 Å and 5 H at 2.31 to 2.62 Å, where Sr had 9 O at 2.62 to 2.80 Å and 6 H at 2.90 Å (of which 1 H is now 3.99 Å away and 3 O are now 3.38 to 3.52 Å away), and lies 0.8 Å off the site, and one H atom has moved 3.1 Å off its site. At a charge of +1, with three unpaired electrons and 96% of the atoms' spin on one Cr, it has 7 O at 2.00 to 2.96 Å and 6 H at 2.38 to 2.58 Å, where Sr had 9 O at 2.62 to 2.80 Å and 6 H at 2.90 Å (of which 2 O are now 3.05 Å away). At a charge of 0, with four unpaired electrons and 91% of the atoms' spin on one Cr, it has 5 O at 2.04 to 2.16 Å and 4 H at 2.41 to 2.48 Å, where Sr had 9 O at 2.62 to 2.80 Å and 6 H at 2.90 Å (of which 2 H are now 3.22 to 3.52 Å away and 4 O are now 3.30 to 3.54 Å away), and lies 1.0 Å off the site, and 2 H atoms have moved 0.7 Å towards the defect's site.", "Formation energy, not settled: 5.94 eV with the Fermi level in mid-gap (0.12 eV at the valence-band top and 6.44 eV at the conduction-band bottom), with chemical potentials, counted from the elements at 0 K, of −7.55 eV for Cr and −5.34 eV for Sr, in equilibrium with N₂ gas at 1000 K and 1 bar, solid Sr(OH)₂ from the Materials Project, solid SrO from the Materials Project and solid SrCrO₄ from the Materials Project. By these energies the crystal can't form from H₂, N₂ and O₂ at 1000 K and 1 bar (−0.71 eV for H, −1.03 eV for N and −1.10 eV for O), so the growth that needs the least of those gases is taken, whether or not it is the best.", "At a charge of 0 the defect can capture a hole from the valence-band top, which frees 2.88 eV. Its luminescence isn't settled, since its levels aren't, so these numbers are only for information. The atoms then move, by 10.2 amu^½ Å in mass-weighted distance, and give 1.01 eV to phonons, so the emission peaks at 1.87 eV. Of that relaxation, 0.51 eV is the correction for the cell's size, mostly for the ions' polarisation beyond it. The motion and its forces are only those within the cell. By the forces that set off that motion, the phonons' mean energy is 87 meV, and so the Huang–Rhys factor is 12. That makes the band 0.70 eV wide at half its height in the cold, and 0.72 eV at 300 K. The two states' parabolas cross 0.86 eV up, which is the classical barrier to capture without light. Any error in HSE06's gap passes into these energies.", "At a charge of +4, +2, +1 and 0 at least one starting structure didn't settle, or rearranged the whole cell, and is left out. Where Cr has a partly filled d or f shell, its levels are less sure, since r²SCAN misplaces such a shell. No run was made at a negative charge, since the search stops where PBEsol shows no level of the defect's own for more electrons, so such a state isn't ruled out."]}, "run_times": {"this_property": ["Our DFT code, r²SCAN single point (12 atoms, 112 k-points): 6 s on 4 vCPUs (AMD EPYC).", "Our DFT code, HSE06 single point with band energies (12 atoms, 54 k-points, bands at 2 k-points): 23 s on 16 vCPUs (AMD EPYC).", "Our DFT code, r²SCAN single point with band energies (12 atoms, 200 k-points, bands at 4 k-points): 7 s on 4 vCPUs (AMD EPYC).", "Our DFT code, r²SCAN DFPT Γ-point phonons, permittivity and Born charges with their ground state (12 atoms, 112 k-points, further k-points of its own for the field's response): 17 s on 16 vCPUs (AMD EPYC).", "pydefect, finite-size charge corrections, 30 runs: 2 to 4 s each on 4 vCPUs, summing to 71 s.", "Its runs, timed or not, include those on the perfect crystal, and any on an element, but not those behind its hull of competing phases."]}}